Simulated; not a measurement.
{"formula": "TlCd(NO2)3", "space_group": "R3", "property": "point defect", "of": {"defect": "F on O's site", "site": ["O", "9b", 0.0013, 0.7671, 0.2945]}, "method": {"name": "HSE06 supercell at one k-point, with the atoms held where r²SCAN left them after a search in PBEsol, and corrected for its size", "program": "VASP 6.6.1, with our DFT code for the band gap and the permittivities, and pydefect 0.10.1 for the correction"}, "notes": ["Charges from +1 to −1 were calculated, in a supercell of 88 atoms whose images lie 10.7 Å apart. There, at one mean-value k-point, away from Γ, VASP relaxed twelve defect structures with PBEsol, and then, with r²SCAN, the best at each charge that the defect held. A relaxation stops, often at its first step in the second functional, once it is predicted to gain under 4 meV more in the first or 8 meV in the second, and that gain is counted. One that runs out of steps may have up to 50 meV left. The size correction (after Kumagai and Oba) uses a static permittivity of 10.5 to 10.8 by axis. Of two sites it is on the one that is lowest at a charge of +1, by 0.05 eV in PBEsol. Its other charges were started only there, and on another site its levels may differ.", "Each charge's spin was chosen at a k-point that splits degenerate levels, and in PBEsol unless another came close there, so a higher one may be the true one. Only the nearest neighbours are listed, so longer bonds may be left out.", "In such a compound of Tl, HSE06's gap may be too wide as well as too narrow, and the levels' depths err with it.", "The remaining notes are on the crystal's structure and ground state.", "The gap of an oxide of Zn, Cd, In or tetravalent Sn in r²SCAN is often half the real one.", "With spin–orbit coupling a gap in r²SCAN is usually too narrow, so it needn't be nearer the real one than the gap without."], "caution": "Some of these results are doubtful; see the notes after them.", "structure": {"cell": {"a": 7.615, "c": 9.151}, "sites": [["Tl", "3a", 0, 0, 0], ["Cd", "3a", 0, 0, 0.4758], ["N", "9b", 0.1699, 0.7814, 0.32], ["O", "9b", 0.0013, 0.7671, 0.2945], ["O", "9b", 0.1119, 0.3764, 0.4265]], "relaxed_in": "r²SCAN", "starting_structure": "a calculated one from the Materials Project"}, "values": {"host_band_gap_eV": 3.85, "stable_charges": null, "transition_levels": [{"charges": "+1/0", "above_valence_band_eV": 0.96, "below_conduction_band_eV": 2.9}, {"charges": "0/-1", "above_valence_band_eV": null, "below_conduction_band_eV": null}]}, "ground_state": {"method": "r²SCAN", "program": "our DFT code", "energy_above_hull_meV_per_atom": 106, "magnetic_order": "none"}, "notes_on_the_results": {"notes": ["VASP then ran HSE06 on three of the defect's structures and on the perfect cell, with the atoms held. Those are the states that were stable in r²SCAN or might become so, and the hybrid hasn't tested any other charge. The valence-band top is the perfect cell's highest level, moved by r²SCAN's step from its k-point to the true top, and the gap of 3.9 eV is HSE06's by our DFT code. These values leave out spin–orbit coupling, which narrows the ground state's gap by 0.14 eV.", "The study in r²SCAN has these doubts. At a charge of −1, but for the move of the conduction-band bottom to HSE06's, electrons are bound hardly more deeply than in the perfect crystal, if at all, and may lie on the host. So that charge isn't counted. Whether a charge more negative than 0 is stable isn't known, since that turns on an energy that this method can't give. The hybrid ran only on its structures, so a level beside a charge of −1 isn't settled here either.", "As the Fermi level rises through the gap, the defect's charge seems to go from +1 to 0, then −1. (+1/0) lies 0.96 eV above the valence-band top and 2.90 eV below the conduction-band bottom. (0/−1) isn't settled, and came out 2.62 eV above the valence-band top and 1.24 eV below the conduction-band bottom.", "Counting from the valence-band top, the study from r²SCAN's energies, in the same gap, has (+1/0) at 1.06 eV; (0/−1) at 2.49 eV. Not all of that study's levels are settled.", "At a charge of +1, it has 1 N at 1.75 Å and 1 Cd at 2.37 Å, where O had 1 N at 1.25 Å and 1 Cd at 2.43 Å. At a charge of 0, with one unpaired electron and 93% of the atoms' spin on one N and one O, it has 1 N at 2.11 Å, 1 Cd at 2.25 Å and 2 Tl at 2.71 Å, where O had 1 N at 1.25 Å and 1 Cd at 2.43 Å, and lies 0.5 Å off the site. At a charge of −1, with two unpaired electrons and 92% of the atoms' spin on one N and one O, it has 1 Cd at 2.24 Å, 2 Tl at 2.50 to 2.53 Å, 1 N at 2.60 Å and 2 O at 2.71 Å, where O had 1 N at 1.25 Å and 1 Cd at 2.43 Å, and lies 0.8 Å off the site, and one Tl atom has moved 0.7 Å towards the defect's site.", "At a charge of 0, HSE06 leaves a force of 1.2 eV/Å, net of any in the perfect cell, on an atom, so that state might gain up to some tenths of an eV by relaxing.", "The remaining notes are on the crystal's structure and ground state.", "Learned potentials relaxed some other structures of this formula and put them higher, and DFT didn't calculate them, so one may still be lower."], "on_the_method": {"known_error": "Twenty donors' levels were 0.13 eV from measured ones on average, but the eight deeper than 0.1 eV were 0.3 off and the worst 1.2."}}, "run_times": {"this_property": ["Our DFT code, r²SCAN single point (11 atoms, 250 k-points): 20 s on 4 vCPUs (Intel Xeon).", "Our DFT code, HSE06 single point with band energies (11 atoms, 54 k-points, bands at 2 k-points): 25 s on 16 vCPUs (AMD EPYC).", "Our DFT code, r²SCAN single point with band energies (11 atoms, 128 k-points, bands at 4 k-points): 13 s on 4 vCPUs (Intel Xeon).", "Our DFT code, r²SCAN DFPT Γ-point phonons, permittivity and Born charges with their ground state (11 atoms, 108 k-points, further k-points of its own for the field's response): 20 s on 16 vCPUs (AMD EPYC).", "pydefect, finite-size charge corrections, 13 runs: 2 to 3 s each on 4 vCPUs (AMD EPYC), summing to 30 s.", "Its runs, timed or not, include those on the perfect crystal, and the semilocal search for the defect's structures."]}}